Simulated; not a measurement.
{"formula": "CoIrZnGa", "space_group": "F-43m", "property": "plasma frequency and Fermi velocity", "method": {"name": "r²SCAN", "program": "The DFT code and BoltzTraP2 26.3.1", "known_error": "In our tests on 28 metals, its plasma frequencies missed the measured ones by 13% in the median and were mostly too high, most of all in the magnets Fe and FeSn, at 1.7 and 2.6 times the measured."}, "notes": ["BoltzTraP2 interpolated the bands from 213 irreducible k-points. The sums over the Fermi surface are at 300 K, without spin–orbit coupling, averaged over magnetic domains. The plasma frequency is Drude's, unscreened. All electrons are taken to have one mean free path λ, which isn't calculated. Correlations that make electrons heavier are left out.", "These are the figures of the magnetic order that is given, and can change much with that order.", "The remaining notes are on the crystal's structure and ground state.", "r²SCAN puts the magnetic metals Cr, Fe and Co too low in energy beside many of their compounds, so one that has been made can seem unstable, most of all where that element is among its competing phases."], "caution": "The crystal's structure or ground state is in some doubt; see the notes after the results.", "values": {"plasma_frequency_eV": 5.17, "rms_fermi_velocity_1e5_m_per_s": 7.7, "resistivity_times_mean_free_path_1e-16_ohm_m2": 14.4}, "structure": {"cell": {"a": 5.919}, "sites": [["Co", "4a", 0, 0, 0], ["Ir", "4b", 0.5, 0.5, 0.5], ["Zn", "4c", 0.25, 0.25, 0.25], ["Ga", "4d", 0.75, 0.75, 0.75]], "relaxed_in": "r²SCAN", "starting_structure": "a calculated one from the Open Quantum Materials Database"}, "ground_state": {"method": "r²SCAN", "program": "dft", "energy_above_hull_meV_per_atom": 37, "magnetic_order": "antiferromagnetic"}, "notes_on_the_results": {"notes": ["On their own k-mesh, these sums have 0.22 states per eV and atom at the Fermi level.", "The remaining notes are on the crystal's structure and ground state.", "Only some starts reach its moments, and DFT often gives such a metal moments that the real one lacks, so this one's may not be real."]}, "run_times": {"this_property": ["r²SCAN single point with band energies, 3 runs (8 atoms, 864 k-points, spin-polarised): from 14 s (bands at 98 k-points) to 29 s (bands at 320 k-points) on 16 vCPUs (AMD EPYC), summing to 62 s.", "BoltzTraP2, band interpolation and Boltzmann transport, 2 runs (8 atoms, 10 bands): 13 s (98 irreducible k-points) and 14 s (213 irreducible k-points) on 4 vCPUs (Intel Xeon).", "Together these used 18 vCPU-minutes."]}}